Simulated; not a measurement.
{"formula": "CaZn5", "space_group": "P6/mmm", "property": "phonon-limited electrical resistivity", "method": {"name": "Harmonic phonons and their coupling to the electrons by linear response in r²SCAN, without spin–orbit coupling, and then the Boltzmann equation, whose result our own script scales to the converged plasma energy", "program": "dft", "known_error": "In our tests it gave 0.35 to 1.6 times the measured resistivities of 37 compounds, and typically 0.85 times."}, "notes": ["The mesh of phonons stands for a supercell 13 Å wide. The electrons' smearing of 0.4 eV, with which the phonons were calculated, can hide a weak charge-density wave. For the sums over the Fermi surface, the phonons and their coupling were interpolated onto a much denser mesh.", "The resistivity that is given without an axis is the inverse of the conductivity's mean over directions, the mean free path is a mean too, and the plasma energy a root mean square.", "In our tests on 20 superconductors, λ in r²SCAN was typically 1.5 times the value inferred from experiment."], "caution": "Some of these results are doubtful; see the notes after them.", "values": {"resistivity_300K_microohm_cm": 12, "resistivity_by_axis_300K_microohm_cm": {"a": 14, "c": 9.4}, "resistivity_rise_300K_percent_per_K": 0.35, "resistivity_77K_microohm_cm": 2.2, "resistivity_of_8nm_wire_along_best_of_three_axes_300K_microohm_cm": 17, "current_weighted_mean_free_path_300K_nm": 11, "drude_lifetime_300K_fs": 10, "electronic_thermal_conductivity_by_wiedemann_franz_300K_W_per_m_K": 60, "plasma_energy_eV": 6.3, "plasma_energy_by_axis_eV": {"a": 6.0, "c": 6.9}, "root_mean_square_fermi_speed_1e6_m_per_s": 0.92, "states_of_both_spins_at_fermi_level_per_eV_per_atom": 0.31, "electron_phonon_coupling_lambda": 0.44, "transport_electron_phonon_coupling": 0.42, "phonon_energy_below_which_half_of_the_transport_coupling_lies_meV": 12, "phonon_energy_below_which_half_of_the_resistivity_at_77K_lies_meV": 11}, "structure": {"cell": {"a": 5.317, "c": 4.169}, "sites": [["Ca", "1a", 0, 0, 0], ["Zn", "2c", "1/3", "2/3", 0], ["Zn", "3g", 0.5, 0, 0.5]], "relaxed_in": "r²SCAN", "starting_structure": "a calculated one from the Materials Project"}, "ground_state": {"method": "r²SCAN", "program": "dft", "energy_above_hull_meV_per_atom": 0, "magnetic_order": "none"}, "notes_on_the_results": {"notes": ["In μΩ cm, the resistivity is 1207 times the transport coupling, λ_tr, over the square of the plasma energy in eV, times 0.97 for how fully 300 K excites the phonons, and times 0.99 for the rest: the current favours the states that scatter least, and the bands change within kT of the Fermi level. The rise with temperature and the value at 77 K are by Ziman's formula, which at 77 K lay 10 to 80% above the full Boltzmann equation in our tests.", "The wire is a square one along c, the best of three directions at right angles, whose walls scatter every electron diffusely. Wires in other directions may differ: in our two tests on cubic metals, they gave up to 7% more in NiAl, and about twice as much in ReO₃.", "The mean free path isn't scaled to the converged plasma energy, and its convergence with the mesh for the Fermi surface wasn't checked. With an eighth of the points on the mesh for the Fermi surface, the resistivity comes out 4% lower, and changes by up to 4% along single directions, and the wire's differs by 16%. The full mesh's density of states is within 3% of the converged one. The phonons' own mesh wasn't refined. The phonons were calculated directly at none of the wavevectors that would double the primitive cell, so an instability there could be missed."]}, "run_times": {"this_property": ["r²SCAN single point, 2 runs (6 atoms): 8 s (150 k-points) and 13 s (1,200 k-points) on 4 vCPUs (AMD EPYC).", "r²SCAN relaxation (6 atoms, 441 k-points, 2 steps): 5 s on 4 vCPUs (AMD EPYC).", "r²SCAN DFPT electron–phonon coupling with its ground state, Boltzmann resistivity and Eliashberg equations (6 atoms, 9×9×9 k-mesh, 3×3×3 q-mesh, 20×20×20 fine k- and q-mesh): 61 min on 60 vCPUs (Intel Xeon).", "Together these used 61 vCPU-hours."]}}